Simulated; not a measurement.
{"material": "amorphous Ge₂₀Si₁₆Sb₇Se₅₇", "nominal_atomic_percent": {"Ge": 20.0, "Sb": 7.0, "Se": 57.0, "Si": 16.0}, "how_its_cells_were_made": "A learned potential (a NEP) cooled 6 melts of about 100 atoms (starting temperature 1200 K) at 0.7 K/ps, under 0.3 GPa, and another, PET-MAD, annealed them. VASP, in r²SCAN+rVV10 without spin, then relaxed each glass's atoms and volume at 0 K. The melts were cooled under a load, which was chosen to bring six trial glasses near their measured densities. So fast a quench leaves more disorder than a real glass has, and the composition may really crystallise or unmix.", "cell": "Number 6 of 6. One cell's values scatter about the glass's.", "atoms_in_the_cell": {"Ge": 20, "Sb": 8, "Se": 58, "Si": 16}, "structure": {"method": "A learned potential's quench, last relaxed in r²SCAN+rVV10 by our DFT code.", "cubic_cell_side_angstrom": 14.254, "positions_angstrom": {"Ge": [[11.97, 11.95, 9.34], [10.49, 7.98, 9.21], [13.93, 5.02, 9.04], [4.77, 8.72, 3.96], [7.86, 8.33, 5.51], [3.82, 13.19, 13.61], [7.38, 11.51, 3.76], [10.6, 0.16, 7.44], [11.73, 3.89, 8.29], [8.3, 10.05, 7.14], [0.51, 3.89, 11.19], [10.41, 13.14, 10.92], [6.64, 3.07, 12.3], [13.44, 1.35, 2.75], [11.96, 8.44, 3.33], [2.9, 10.54, 7.18], [2.98, 7.88, 1.2], [9.16, 3.66, 8.48], [9.24, 1.09, 13.97], [9.66, 0.63, 2.33]], "Sb": [[2.21, 3.63, 2.07], [2.74, 4.74, 12.49], [11.57, 8.2, 6.05], [1.3, 5.83, 0.39], [4.12, 7.05, 11.45], [6.69, 12.19, 7.05], [2.33, 13.03, 5.95], [10.63, 1.49, 11.58]], "Se": [[2.56, 8.83, 5.38], [3.85, 6.05, 8.96], [11.89, 0.44, 5.3], [1.25, 0.27, 3.71], [12.14, 1.62, 8.83], [10.56, 10.52, 6.64], [7.35, 5.12, 7.81], [13.61, 7.19, 10.02], [8.65, 3.57, 13.95], [13.79, 12.3, 10.98], [4.98, 2.49, 9.19], [10.41, 2.99, 2.97], [7.26, 1.5, 2.73], [9.09, 8.64, 13.69], [8.97, 2.02, 6.56], [7.03, 0.2, 13.41], [0.5, 4.19, 4.0], [10.33, 12.2, 13.15], [3.2, 12.53, 10.16], [8.42, 2.11, 10.25], [6.62, 5.32, 11.3], [0.38, 2.37, 0.54], [0.06, 7.77, 3.27], [9.55, 6.67, 5.68], [5.77, 7.37, 5.76], [11.37, 9.8, 10.68], [2.48, 9.16, 11.58], [8.24, 9.33, 3.38], [0.66, 6.01, 7.05], [1.33, 13.12, 13.79], [11.98, 4.19, 5.93], [0.65, 13.63, 7.82], [13.81, 11.27, 4.88], [7.35, 5.32, 2.8], [5.29, 11.33, 4.91], [5.39, 7.62, 0.28], [0.27, 1.49, 11.29], [7.58, 12.19, 1.52], [0.91, 9.96, 8.4], [11.69, 10.18, 1.7], [5.86, 10.39, 11.92], [3.72, 6.3, 3.1], [3.94, 4.12, 5.79], [4.77, 9.62, 8.46], [4.37, 0.38, 6.46], [3.66, 1.32, 12.78], [10.88, 6.71, 2.04], [4.2, 13.98, 1.82], [1.72, 11.05, 2.18], [1.38, 2.48, 7.46], [8.35, 13.12, 5.2], [12.85, 8.05, 13.29], [12.72, 4.36, 12.38], [12.77, 13.37, 1.79], [5.13, 3.81, 0.53], [8.12, 12.74, 9.97], [7.98, 8.85, 9.24], [10.09, 6.32, 11.0]], "Si": [[1.08, 12.01, 9.37], [12.24, 6.47, 11.71], [9.65, 10.26, 12.2], [11.12, 8.35, 0.48], [5.43, 5.87, 1.65], [1.49, 1.01, 13.21], [4.03, 10.41, 10.49], [6.32, 14.1, 1.31], [3.66, 2.39, 7.29], [0.22, 12.6, 3.04], [7.82, 10.64, 10.78], [5.64, 4.72, 9.32], [7.19, 3.49, 1.48], [0.97, 9.75, 3.89], [1.64, 4.21, 5.99], [10.81, 2.41, 5.13]]}}, "density": {"method": "The volume that VASP's r²SCAN+rVV10 gave after the learned potential's quench.", "known_error": "It was about 4% under the measured density in 32 chalcogenide glasses and films.", "g_per_cm3": 4.28}, "thermal_conductivity": {"method": "Calculated by the harmonic theory of Allen and Feldman, in r²SCAN+rVV10 without spin, by our plane-wave PAW DFT code. That relaxed the cell's atoms again at its volume, to 0.003 eV/Å, and found its force constants by perturbation theory, at 300 eV and Γ. They were interpolated to 4×4×4 wavevectors, with the long-ranged forces of the Born charges. A mode's diffusivity sums its couplings to the others by the heat flux, and we gave that sum's delta function a Gaussian's standard deviation of 0.44 meV, which is four spacings of the lower half of the modes. The modes have Bose–Einstein statistics, and the structure is frozen at every temperature. Anharmonicity, the long free paths of sound waves, any electrons' heat and a film's interfaces are left out.", "known_error": "It usually reads low, and it failed its check on changes. For about 35 chalcogenide glasses and films at room temperature, it gave a median of about 0.75 of the measured value, and 0.6 to 1.15 for eight in ten. Most bulk selenides read about 0.7, as did Ge₂Sb₂Te₅, the best-measured film, while one laboratory's films and two Te-rich glasses mostly read high. It followed the changes among bulk Ge–Ga–Se glasses, but among like tellurides it did worse than assuming none. Other temperatures are unchecked, and many such glasses soften or crystallise below 600 K.", "at_300_k_w_per_m_k": 0.16, "along_x_y_and_z_at_300_k_w_per_m_k": [0.166, 0.14, 0.175], "by_temperature_w_per_m_k": {"100 K": 0.143, "150 K": 0.152, "200 K": 0.157, "250 K": 0.159, "300 K": 0.16, "400 K": 0.162, "500 K": 0.162, "600 K": 0.163}}, "dielectric_response": {"method": "Perturbation theory in r²SCAN+rVV10 by our DFT code, on one shifted k-point, with the ions' part from the harmonic modes at Γ. One soft mode can dominate that part in a cell.", "known_error": "These weren't checked against measurements, and defect levels in a quenched cell's gap can inflate them. In 99 chalcogenide cells the electronic constant was a median 6% above that of a method in VASP, and the static one 9%. In this cell, the program warned that the k-points may be too few for this response.", "electronic_dielectric_constant": 8.14, "static_dielectric_constant": 14.1, "mean_born_charges_e": {"Ge": 1.94, "Sb": 1.97, "Se": -1.6, "Si": 2.39}}, "run_times": ["r²SCAN+rVV10 relaxation, perturbation theory with a field and Allen–Feldman sums in our DFT code (102 atoms): 894 s on 16 vCPUs (AMD EPYC)."]}